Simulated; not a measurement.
{"formula": "BiMg2O4", "space_group": "C2/m", "property": "orbital make-up of the electronic states", "method": {"name": "r²SCAN, with Löwdin's projections of the states", "program": "our DFT code", "known_error": "In our tests on 61 crystals, our DFT code and VASP agreed within 0.05 eV on a centre and 1 point on a share nine times in ten, but another choice of orbitals often changes a share by 10 to 60% of itself, and typically moves a centre by 0.1 eV, or by 0.3 for an early metal's d and 0.7 for a metal's p."}, "notes": ["Our DFT code projects the states on free atoms' orbitals, made orthogonal by Löwdin's method, and our own script averages over energy, so counts and shares are approximate.", "A shell's centre is the mean energy of the middle 80% of its filled states, over all its element's atoms, and its marks are the means around their 10% and 90% points. Its count includes its share of the bonds, so a formally empty shell has one too.", "What a shell has below the lowest energy that is counted, as in the 2s bands of N, O and F, is left out, so its count can be short.", "Energies are from the Fermi level, and states are counted down to −12 eV, or −17 for Bi 6s. A shell may have gaps between its marks, so its centre is a mean and needn't be a level. Weight in a distant band can pull a mark far out, and the centre too.", "Densities of states are of both spins, and are converged to about 5%, except beside narrow peaks and in dips. Those at the Fermi level are averaged over about 0.1 eV, so beside a steep edge they take in its tail.", "The rest of the states lies in shells that aren't named, such as most elements' outer s, or in no orbital, as between the atoms. Most metals' empty p shells aren't projected on, so their neighbours' counts and shares take in part of that weight.", "These states are calculated without spin–orbit coupling, which would split Bi 6p."], "caution": "The crystal's structure or ground state is in some doubt; see the notes after the results.", "structure": {"cell": {"a": 10.926, "b": 3.578, "c": 5.267, "beta": 105.17}, "sites": [["Bi", "2a", 0, 0, 0], ["Mg", "4i", 0.3567, 0, 0.4915], ["O", "4i", 0.1652, 0, 0.3487], ["O", "4i", 0.4506, 0, 0.2155]], "relaxed_in": "r²SCAN", "starting_structure": "a calculated one from the Alexandria database"}, "values": {"filled_shells": {"Bi 6s": {"electrons_per_atom": 1.5, "centre_eV": -9.29, "lower_mark_eV": -10.8, "upper_mark_eV": -0.8}, "Bi 6p": {"electrons_per_atom": 1.2, "centre_eV": -5.14, "lower_mark_eV": -5.9, "upper_mark_eV": -3.6}, "O 2p": {"electrons_per_atom": 5.2, "centre_eV": -3.48, "lower_mark_eV": -5.6, "upper_mark_eV": -2.2}}, "states_at_the_fermi_level_per_eV_per_atom": 0.18, "mean_states_per_eV_per_atom_in_ranges_from_the_fermi_level": {"−1.5 to 0 eV": 0.095, "−0.3 to 0 eV": 0.18, "0 to 0.3 eV": 0.22, "0 to 1.5 eV": 0.095}, "shares_at_the_fermi_level_percent": {"O 2p": 69, "Bi 6s": 26, "the rest": 5}, "states_at_the_fermi_level_per_eV_per_atom_of_its_element": {"Bi 6s": 0.31, "Bi 6p": 0.006, "O 2p": 0.21}}, "ground_state": {"method": "r²SCAN", "program": "our DFT code", "energy_above_hull_meV_per_atom": 120, "magnetic_order": "none"}, "notes_on_the_results": {"notes": ["Within 1.5 eV of the Fermi level the density of states, per eV and atom and averaged over about 0.1 eV, is highest (0.43) at +0.35 eV. It stays above half of that from +0.18 to +0.47 eV. Within 1.5 eV of the Fermi level it is lowest (0.000) at the upper end of that range.", "The remaining notes are on the crystal's structure and ground state.", "Another structure of this formula, one from OQMD in space group Fd-3m, lies 61 meV per atom below the crystal.", "By the formula's charges, its Bi has a partly filled s shell, so in the real crystal those ions may split into two valences and open a gap. In our tests BaBiO₃, SrBiO₃ and BiO₂ were metals with one Bi site, but had gaps in lower forms with two."]}, "run_times": {"this_property": ["Our DFT code, r²SCAN single point with density of states (7 atoms, 847 k-points, 4,693-point k-mesh for the density of states): 24 s on 16 vCPUs (AMD EPYC)."]}}